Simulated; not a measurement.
{"formula": "Fe2IrZn", "space_group": "P4/mmm", "property": "Mössbauer parameters", "of": {"nucleus": "193Ir"}, "method": {"name": "r²SCAN", "program": "dft", "known_error": "These runs use the DFT code's usual PAW data, as the ground state did."}, "notes": ["The hyperfine field rests on the calculated magnetic order, leaves out its orbital and dipolar parts, which can be as large, and isn't given as a value. It has hardly been tested at this nucleus, and may be several times off.", "Spin–orbit coupling is left out, which can move the gradients at and beside Ir. In our tests it moved some heavy elements' by next to nothing, and Bi's in Bi₂Se₃ by over half.", "The gradients are those of the magnetic state, whose order, uneven filling of the orbitals or slight distortion can give a site a gradient or an asymmetry that the structure's symmetry forbids.", "The remaining notes are on the crystal's structure and ground state.", "r²SCAN puts the magnetic metals Cr, Fe and Co too low in energy beside many of their compounds, so one that has been made can seem unstable, most of all where that element is among its competing phases.", "r²SCAN can give a metal moments that are too large, or that the real one lacks, and can choose the wrong order."], "values": {"sites": {"Ir": {"isomer_shift_mm_per_s": 0.14, "quadrupole_splitting_mm_per_s": -2.73, "Vzz_1e21_V_per_m2": -17.7, "asymmetry": 0, "Vzz_axis": "along c", "contact_hyperfine_field_T": null}}}, "structure": {"cell": {"a": 3.665, "c": 3.87}, "sites": [["Fe", "2e", 0, 0.5, 0.5], ["Ir", "1a", 0, 0, 0], ["Zn", "1c", 0.5, 0.5, 0]], "relaxed_in": "r²SCAN", "starting_structure": "a calculated one from the Alexandria database"}, "ground_state": {"method": "r²SCAN", "program": "dft", "energy_above_hull_meV_per_atom": 61, "magnetic_order": "ferromagnetic"}, "notes_on_the_results": {"notes": ["The parameters are for atoms at rest. Velocities are for the γ ray of 73 keV. The splitting has the sign of eQVzz, for the ground level's tabulated quadrupole moment Q of +751 mb (Stone, IAEA, INDC(NDS)-0833, 2021).", "At Ir the calculation gives a contact hyperfine field of −136.8 T, counted as positive along the crystal's net spin moment.", "By Löwdin's projections in the DFT code, Ir's d orbitals hold 8.33 electrons, and dxy + dx²−y² − (dxz + dyz)/2 − dz² is +0.05, with z along the axis of Vzz. These counts move charge from anions to cations, so they compare only between sites with like neighbours, and to about 0.03 electron. A positive imbalance makes Vzz more positive, but uneven p orbitals, which aren't counted, often outweigh it.", "The isomer shift is against Ir metal, from the density at the nucleus by a straight line that is fitted to the measured shifts of 7 sites. So few sites make the known error itself unsure, and five of them are complex ions, which we calculated in salts of our own choice."]}, "run_times": {"this_property": ["r²SCAN single point with electric field gradients (4 atoms, 19,360 k-points, spin-polarised): 90 s on 16 vCPUs (Intel Xeon).", "r²SCAN single point with electric field gradients on a coarser k-mesh as a check (4 atoms, 7,260 k-points, spin-polarised): 60 s on 4 vCPUs (Intel Xeon).", "r²SCAN single point (4 atoms, 3,888 k-points, spin-polarised): 69 s on 4 vCPUs (AMD EPYC).", "Together these used 33 vCPU-minutes."]}}